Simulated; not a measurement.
{"formula": "Ba3Sr3Au4", "space_group": "Amm2", "property": "orbital make-up of the electronic states", "method": {"name": "r²SCAN, with Löwdin's projections of the states", "program": "our DFT code", "known_error": "In our tests on 61 crystals, our DFT code and VASP agreed within 0.05 eV on a centre and 1 point on a share nine times in ten, but another choice of orbitals often changes a share by 10 to 60% of itself, and typically moves a centre by 0.1 eV, or by 0.3 for an early metal's d and 0.7 for a metal's p."}, "notes": ["Our DFT code projects the states on free atoms' orbitals, made orthogonal by Löwdin's method, and our own script averages over energy, so counts and shares are approximate.", "A shell's centre is the mean energy of the middle 80% of its filled states, over all its element's atoms, and its marks are the means around their 10% and 90% points. Its count includes its share of the bonds, so a formally empty shell has one too.", "Energies are from the Fermi level, and states are counted down to −12 eV, or −17 for Ba 5p. A shell may have gaps between its marks, so its centre is a mean and needn't be a level. Weight in a distant band can pull a mark far out, and the centre too.", "Densities of states are of both spins, and are converged to about 5%, except beside narrow peaks and in dips. Those at the Fermi level are averaged over about 0.1 eV, so beside a steep edge they take in its tail.", "The rest of the states lies in shells that aren't named, such as most elements' outer s, or in no orbital, as between the atoms. Most metals' empty p shells aren't projected on, so their neighbours' counts and shares take in part of that weight.", "The empty d shells of Ba and Sr are projected on for the shares, and not for the counts.", "The d shells of Ba and Sr are wide enough to take in part of the neighbours' states, so their weight at the Fermi level can be too high.", "These states are calculated without spin–orbit coupling, which would split Au 5d and Ba 5p."], "structure": {"cell": {"a": 4.62, "b": 12.209, "c": 12.419}, "sites": [["Ba", "2a", 0, 0, 0], ["Ba", "4d", 0, 0.158, 0.3478], ["Sr", "2a", 0, 0, 0.6882], ["Sr", "4e", 0.5, 0.2476, 0.5982], ["Au", "2b", 0.5, 0, 0.2029], ["Au", "2b", 0.5, 0, 0.497], ["Au", "4e", 0.5, 0.1339, 0.8423]], "relaxed_in": "r²SCAN", "starting_structure": "a calculated one from the Alexandria database"}, "values": {"filled_shells": {"Ba 5p": {"electrons_per_atom": 6.0, "centre_eV": -14.32, "lower_mark_eV": -14.5, "upper_mark_eV": -14.2}, "Au 5d": {"electrons_per_atom": 9.9, "centre_eV": -4.64, "lower_mark_eV": -4.9, "upper_mark_eV": -4.3}}, "states_at_the_fermi_level_per_eV_per_atom": 0.7, "mean_states_per_eV_per_atom_in_ranges_from_the_fermi_level": {"−1.5 to 0 eV": 0.49, "−0.3 to 0 eV": 0.67, "0 to 0.3 eV": 0.65, "0 to 1.5 eV": 1.09}, "shares_at_the_fermi_level_percent": {"Ba 5d": 36, "Sr 4d": 29, "Au 5d": 2, "the rest": 32}, "states_at_the_fermi_level_per_eV_per_atom_of_its_element": {"Ba 5d": 0.85, "Sr 4d": 0.69, "Au 5d": 0.037}}, "ground_state": {"method": "r²SCAN", "program": "our DFT code", "energy_above_hull_meV_per_atom": 21, "magnetic_order": "none"}, "notes_on_the_results": {"notes": ["Within 1.5 eV of the Fermi level the density of states, per eV and atom and averaged over about 0.1 eV, is highest (1.65) at +0.70 eV. It stays above half of that from +0.38 to +1.23 eV. Within 1.5 eV of the Fermi level it is lowest (0.22) at −0.75 eV."]}, "run_times": {"this_property": ["Our DFT code, r²SCAN single point with density of states, 2 runs (10 atoms, 128 k-points, 896-point k-mesh for the density of states): 63 to 68 s each on 16 vCPUs (AMD EPYC).", "Of these, the runs added for the analysis of the shells (methods run: r²SCAN) used 18 vCPU-minutes.", "Of these, the runs added for the analysis of the Fermi level (methods run: r²SCAN) used 17 vCPU-minutes.", "A calculation may also rest on runs that weren't added for it."]}}